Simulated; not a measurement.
{"formula": "NpP2IO8", "space_group": "P-1", "property": "relaxed structure and formation energy", "method": {"name": "r²SCAN", "program": "dft", "known_error": "On compounds of Pa to Cm in our tests, with or without rVV10, it missed over 50 measured formation enthalpies by 0.07 to 0.08 eV per atom and 147 volumes by 2.2% on average."}, "notes": ["The hull is built from a list of measured and predicted phases of these elements, in the same method. Most of those were relaxed by a learned potential and then loosely by DFT, which in a few left the potential's cell as it was.", "In our tests the cohesive energies of Th to Cm missed by up to 1 eV per atom.", "The states at the Fermi level are averaged over about 0.1 eV.", "A label such as Np1 counts that element's sites, in the structure's order.", "Our list of phases has no other structure of this formula, so none was compared.", "A partly filled 5f shell has several states in r²SCAN, and a calculation can end in one that is up to 0.1 eV per atom above the lowest, with another gap and another ranking of the magnetic orders. An order of the 5f electrons can distort a crystal far more here than it really does: in our tests it strained a cubic one by 3.5%.", "The moments on neptunium are the spins alone, without the orbital moment, which opposes the spin and is usually as large or larger. The real moments on neptunium, and their order, may be quite different, or they may vanish.", "Neptunium has no stable isotope, so this crystal is radioactive.", "r²SCAN can give a metal moments that are too large, or that the real one lacks, and can choose the wrong order."], "caution": "Some of these results are doubtful; see the notes after them.", "values": {"formation_energy_eV_per_atom": -2.305, "energy_above_hull_meV_per_atom": 63, "cohesive_energy_eV_per_atom": 5.23, "band_gap_eV": 0.0, "states_at_fermi_level_per_eV_per_atom": 0.45, "unenhanced_sommerfeld_coefficient_mJ_per_K2_per_mol_of_atoms": 1.05, "density_g_per_cm3": 3.93, "volume_Å3_per_atom": 19.51, "magnetic_order": "ferrimagnetic", "kind_of_order_is_decided_in_this_method": false, "net_moment_μB_per_formula_unit": 0.76, "dimensions_of_bonding": 3, "is_polar": false, "nearest_neighbours_Å": {"P–O": 1.52, "Np–O": 2.12, "I–O": 2.14}, "neighbours": {"Np1": "6 O (4 at 2.12 and 2 at 2.17 Å) [NpO₆ octahedron]", "Np2": "6 O (4 at 2.20 and 2 at 2.22 Å) [NpO₆ octahedron]", "P1 and P2": "4 O at 1.52 to 1.56 Å", "I": "2 O at 2.14 and 2.15 Å (178° apart)", "O1 and O8": "1 P at 1.53 Å and 1 I at 2.14 to 2.15 Å (P–O–I 128°)", "O2, O3, O4, O5, O6 and O7": "1 P at 1.52 to 1.56 Å and 1 Np at 2.12 to 2.22 Å"}, "lowest_mixture_of_other_formulas": [{"formula": "NpP2O7", "space_group": "P2_1/c", "share_of_atoms": 0.833, "formation_energy_eV_per_atom": -2.81, "structure_is_by_analogy": true}, {"formula": "I2O5", "space_group": "P2_1/c", "share_of_atoms": 0.117, "formation_energy_eV_per_atom": -0.221, "structure_is_from": "the Materials Project"}, {"formula": "I2", "share_of_atoms": 0.05}], "energy_above_that_mixture_meV_per_atom": 63}, "structure": {"cell": {"a": 5.581, "b": 9.389, "c": 9.683, "alpha": 112.29, "beta": 90.56, "gamma": 93.34}, "sites": [["Np", "1a", 0, 0, 0], ["Np", "1f", 0.5, 0, 0.5], ["P", "2i", 0.0342, 0.1975, 0.7459], ["P", "2i", 0.4661, 0.8008, 0.7579], ["I", "2i", 0.2597, 0.5009, 0.2379], ["O", "2i", 0.0178, 0.3729, 0.8072], ["O", "2i", 0.0436, 0.1491, 0.8829], ["O", "2i", 0.1817, 0.8897, 0.3549], ["O", "2i", 0.2385, 0.8526, 0.8506], ["O", "2i", 0.2678, 0.156, 0.6634], ["O", "2i", 0.3124, 0.1139, 0.1436], ["O", "2i", 0.4502, 0.8419, 0.6204], ["O", "2i", 0.4683, 0.6257, 0.7108]], "relaxed_in": "r²SCAN", "before_relaxation": {"source": "a calculated one from the Alexandria database", "space_group": "C2/m", "cell": {"a": 9.683, "b": 5.609, "c": 9.405, "beta": 106.62}, "sites": [["Np", "2a", 0, 0, 0], ["P", "4i", 0.2834, 0, 0.8059], ["I", "2c", 0, 0, 0.5], ["O", "4i", 0.161, 0, 0.8833], ["O", "4i", 0.2246, 0, 0.6369], ["O", "8j", 0.1207, 0.2762, 0.1417]]}}, "notes_on_the_results": {"notes": ["DFT reaches this structure both by itself and after a learned potential has taken the relaxation's first steps. No distortion of lower symmetry was looked for, except any that an order of spins or orbitals brings, so the crystal may be unstable against one.", "The crystal's relaxation began in space group C2/m with 12 atoms in the primitive cell, and didn't keep that symmetry.", "Through its 6 O, each Np shares corners with 6 P. Through its 4 O, each P shares corners with 3 Np. That count leaves out I.", "The formation energy is relative to α-Np, black P (measured enthalpies usually start from red P or else from white P, which lies higher), solid I₂ and O₂ molecules.", "The magnetic order is undecided, since the lowest states are too close to rank with confidence.", "Against the structure on which the magnetic orders were first compared, the lowest one's relaxation strains the crystal by up to 1.2% and shifts atoms by up to 0.13 Å.", "Its Fermi level lies about 0.1 eV below a gap of about 0.5 eV, with 1 hole between them for every 24 atoms. r²SCAN puts the filled 5f levels of neptunium too high and the empty ones too low, which can close a gap, and then makes its magnetic order unreliable. Such salts are usually insulators, so the real crystal may well have a gap.", "Its bands and formation energy have no values with spin–orbit coupling, since the further runs for that didn't find the crystal's magnetic state again. Those runs have no gap, with the coupling or without it."]}, "run_times": {"relaxation_and_ground_state": ["The learned potential PET-OMat, first guess at the structure, which DFT may not use (12 atoms): 9 s on 4 vCPUs (AMD EPYC).", "r²SCAN single point, 3 runs (12 atoms): from 23 s (120 k-points, light settings) to 3.8 min (42 k-points, spin-polarised) on 4 vCPUs (Intel Xeon), summing to 5.2 min.", "r²SCAN single point, 14 runs (spin-polarised): from 23 s (12 atoms, 144 k-points, light settings) to 7.7 min (24 atoms, 72 k-points, light settings) on 16 vCPUs (Intel Xeon), summing to 28 min.", "r²SCAN single point, 2 runs (24 atoms, 200 k-points, spin-polarised): 8.8 to 31 min each on 32 vCPUs (Intel Xeon).", "r²SCAN relaxation, 5 runs: from 67 s (12 atoms, 192 k-points, spin-polarised, 2 steps) to 30 min (24 atoms, 96 k-points, spin-polarised, 19 steps) on 16 vCPUs (Intel Xeon), summing to 43 min.", "r²SCAN relaxation (24 atoms, 200 k-points, spin-polarised, 15 steps): 1.7 h on 32 vCPUs (Intel Xeon).", "r²SCAN relaxation, with its SCF unconverged (24 atoms, 200 k-points, spin-polarised): 13 min on 16 vCPUs (Intel Xeon).", "r²SCAN single point, with its SCF unconverged (24 atoms, 200 k-points, spin-polarised): 17 min on 16 vCPUs (Intel Xeon).", "r²SCAN single point with band energies, 2 runs (24 atoms, 200 k-points, spin-polarised): 8.7 min (bands at 51 k-points) and 12 min (bands at 294 k-points) on 32 vCPUs (Intel Xeon).", "r²SCAN single point with density of states (24 atoms, 48 k-points, 384-point k-mesh for the density of states, spin-polarised): 13 min on 16 vCPUs (Intel Xeon).", "r²SCAN+SOC single point with density of states (24 atoms, 48 k-points, 384-point k-mesh for the density of states): 32 min on 16 vCPUs (Intel Xeon).", "Together these used 127 vCPU-hours."]}}